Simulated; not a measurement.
{"formula": "RhPtZn", "space_group": "Pm", "property": "Bader charges", "method": {"name": "r²SCAN, with Bader's analysis of the density", "program": "our DFT code", "known_error": "In our tests on over 100 crystals, our DFT code's and VASP's mean charges of an element differed by 0.01 e in the median, and by about 0.3 e at most, in perchlorates, where our DFT code's match a calculation with all the electrons."}, "notes": ["Sites are numbered by element in the order of the structure's list, and are given only where an element's atoms differ by 0.05 e or more.", "A Bader charge is not an oxidation state: in a salt it's usually smaller, and in an alloy it also counts how the atoms share the space.", "Our own script averages the atoms' charges, and gives any maximum of the density on a bond between two like atoms of a non-metal or metalloid to those atoms.", "Electrons between the atoms, as in an electride, count as an atom's unless the density has a maximum there.", "The values leave out spin–orbit coupling."], "structure": {"cell": {"a": 4.604, "b": 2.771, "c": 6.686, "beta": 98.66}, "sites": [["Rh", "1a", 0, 0, 0], ["Rh", "1b", 0.2242, 0.5, 0.331], ["Pt", "1a", 0.4638, 0, 0.681], ["Pt", "1a", 0.727, 0, 0.335], ["Zn", "1b", 0.5004, 0.5, 0.0111], ["Zn", "1b", 0.9626, 0.5, 0.665]], "relaxed_in": "r²SCAN", "starting_structure": "a calculated one from the Alexandria database"}, "values": {"mean_charges_e": {"Rh": -0.11, "Pt": -0.5, "Zn": 0.61}, "charges_of_unlike_sites_e": {"Rh1": -0.26, "Rh2": 0.04, "Pt1": -0.57, "Pt2": -0.43}, "mean_basin_volumes_Å3": {"Rh": 14.8, "Pt": 17.1, "Zn": 10.2}}, "ground_state": {"method": "r²SCAN", "program": "our DFT code", "energy_above_hull_meV_per_atom": 63, "magnetic_order": "none"}, "run_times": {"this_property": ["Our DFT code, r²SCAN single point with Bader charges (6 atoms, 1,056 k-points): 53 s on 4 vCPUs (AMD EPYC)."]}}